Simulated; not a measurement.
{"material": "Al₀.₇₅Ga₀.₂₅N/Al₀.₉₃₇₅Ga₀.₀₆₂₅N on AlN(0001)", "family": "junctions of wurtzite nitrides and oxides", "design": {"substrate": "AlN", "face": "0001", "first": "Al0.75Ga0.25N", "second": "Al0.9375Ga0.0625N"}, "junction": "Al₀.₇₅Ga₀.₂₅N/Al₀.₉₃₇₅Ga₀.₀₆₂₅N on AlN(0001)", "substrate": "AlN", "face": "0001", "method": "VASP. Each layer is strained to the substrate's lattice and relaxed in r²SCAN+rVV10. Its band edges are HSE06's, plus the shift that spin–orbit coupling gives the valence edge in r²SCAN. A superlattice of the two, relaxed in r²SCAN, lines them up. An alloy's conduction edge is the centre of its lowest unfolded valley.", "check_against_measurements": {"summary": "Against ten measured wurtzite junctions, all with GaN or ZnO as one side, changes in the barrier for holes were worse than predicting none. That comes from ScAlN on GaN, which missed a second-hand value (Jin et al., 2020, as quoted by Lonergan et al., 2026) by 0.79 eV. Our DFT code gives the same barrier within 0.01, and the cause is unchecked. Scandium was left out of these rules after that was seen. The other nine missed by 0.07 on average, where their measured barriers average only 0.11 and none is over 0.25, so they miss the bar too. Of four barriers for electrons, two came out at about half the measured value, and one at over twice it. Larger barriers are unchecked, and the gaps weren't scored.", "properties": {"barrier for electrons": {"bar": "missed, with only four measured junctions against the six needed, which were 0.18 eV off on barriers that average 0.33", "least_change_taken_as_resolved": "0.35 eV"}, "barrier for holes": {"bar": "missed, with an error in a change of 0.25 eV, or 0.09 without one junction with scandium, where predicting no change has 0.17 and the bar is half of that", "least_change_taken_as_resolved": "0.35 eV"}}, "failed": {"barrier for holes, counting one junction with scandium, which was then left out of the family": "an error in a change of 0.25 eV, against a bar of 0.09 and 0.17 for predicting no change"}}, "limits": "The atoms are at rest and the interfaces abrupt. Each layer is taken as coherent and uniform, whether or not it could be grown so. This method's gaps are mostly too small, by up to about 0.3 eV in cubic III–V compounds, 0.5 in cubic II–VI ones and 0.9 in ZnO, so it can close a narrow gap that is really open. On this polar face the layers' polarisation gives them fields. The barriers are the steps at the interfaces, without those. An alloy's small cell can split its top valence bands without any strain, which lifts its valence edge. The small cell also mixes the valleys, so the conduction edge can lie 0.3 eV above the cell's lowest level, and is then uncertain by about 0.1. The line-up is the mean over two cuts of the alloy's cell, of which the first is shown.", "definition": "A barrier is the step in energy that a carrier meets in passing from the first layer into the second, as the mean of the superlattice's two interfaces. For electrons it is the second layer's conduction edge less the first's, and for holes the first layer's valence edge less the second's.", "barriers_eV": {"HSE06": {"electrons": 0.329, "holes": 0.1}, "HSE06 with spin–orbit coupling": {"electrons": 0.329, "holes": 0.103}}, "alignment_as_calculated": "of type I, with both carriers in the first layer, though its smaller barrier is near enough to zero for the method's error to change the type", "fields_along_0001_in_the_superlattices_layers_MV_per_cm": [-1.7, 1.2], "first_layer": {"material": "Al0.75Ga0.25N", "cell": "one special quasirandom structure of 32 atoms", "unstrained_a_by_Vegards_law_A": 3.122, "mean_strain_in_plane_percent": -0.64, "strain_along_growth_axis_percent": 0.47, "mean_tensile_stress_in_plane_GPa": -2.9, "mean_bond_lengths_A": {"Al–N": 1.885, "Ga–N": 1.936}, "band_gap_eV": {"HSE06": 5.045, "HSE06 with spin–orbit coupling": 5.042}, "HSE06_valleys_above_conduction_edge_eV": {"Γ": [0.0], "U": [1.04, 1.05, 1.03], "K": [1.27], "M": [1.9, 1.92, 1.9]}, "r2SCAN_splitting_of_top_two_valence_bands_by_strain_and_the_cells_low_symmetry_eV": 0.013, "structure_before_relaxing": {"cell_A": [[6.204, 0.0, 0.0], [-3.102, 5.373, 0.0], [0.0, 0.0, 10.085]], "symbols": ["Al", "N", "Al", "N", "Al", "N", "Ga", "N", "Al", "N", "Ga", "N", "Al", "N", "Al", "N", "Al", "N", "Al", "N", "Al", "N", "Ga", "N", "Al", "N", "Al", "N", "Ga", "N", "Al", "N"], "positions_A": [[-0.0, 1.791, 1.261], [-0.0, 1.791, 3.152], [1.551, 0.895, 3.782], [1.551, 0.895, 0.63], [-0.0, 1.791, 6.303], [-0.0, 1.791, 8.194], [1.551, 0.895, 8.824], [1.551, 0.895, 5.673], [-1.551, 4.477, 1.261], [-1.551, 4.477, 3.152], [-0.0, 3.582, 3.782], [-0.0, 3.582, 0.63], [-1.551, 4.477, 6.303], [-1.551, 4.477, 8.194], [-0.0, 3.582, 8.824], [-0.0, 3.582, 5.673], [3.102, 1.791, 1.261], [3.102, 1.791, 3.152], [4.653, 0.895, 3.782], [4.653, 0.895, 0.63], [3.102, 1.791, 6.303], [3.102, 1.791, 8.194], [4.653, 0.895, 8.824], [4.653, 0.895, 5.673], [1.551, 4.477, 1.261], [1.551, 4.477, 3.152], [3.102, 3.582, 3.782], [3.102, 3.582, 0.63], [1.551, 4.477, 6.303], [1.551, 4.477, 8.194], [3.102, 3.582, 8.824], [3.102, 3.582, 5.673]]}, "structure_after_relaxing": {"cell_A": [[6.204, 0.0, 0.0], [-3.102, 5.373, 0.0], [0.0, 0.0, 10.094]], "symbols": ["Al", "N", "Al", "N", "Al", "N", "Ga", "N", "Al", "N", "Ga", "N", "Al", "N", "Al", "N", "Al", "N", "Al", "N", "Al", "N", "Ga", "N", "Al", "N", "Al", "N", "Ga", "N", "Al", "N"], "positions_A": [[0.001, 1.794, 1.264], [0.003, 1.752, 3.15], [1.551, 0.893, 3.774], [1.554, 0.898, 0.689], [0.001, 1.785, 6.287], [-0.001, 1.828, 8.176], [1.553, 0.898, 8.829], [1.551, 0.891, 5.681], [-1.554, 4.474, 1.252], [-1.586, 4.497, 3.14], [-0.002, 3.583, 3.773], [-0.003, 3.579, 0.644], [-1.557, 4.478, 6.299], [-1.554, 4.439, 8.198], [-0.007, 3.58, 8.833], [-0.033, 3.565, 5.714], [3.1, 1.797, 1.276], [3.099, 1.792, 3.172], [4.653, 0.896, 3.762], [4.65, 0.9, 0.701], [3.102, 1.793, 6.272], [3.102, 1.832, 8.163], [4.65, 0.906, 8.843], [4.654, 0.93, 5.659], [1.553, 4.471, 1.249], [1.585, 4.493, 3.144], [3.104, 3.582, 3.765], [3.105, 3.576, 0.64], [1.559, 4.478, 6.307], [1.553, 4.441, 8.259], [3.108, 3.578, 8.835], [3.137, 3.566, 5.654]]}}, "second_layer": {"material": "Al0.9375Ga0.0625N", "cell": "one special quasirandom structure of 32 atoms", "unstrained_a_by_Vegards_law_A": 3.107, "mean_strain_in_plane_percent": -0.16, "strain_along_growth_axis_percent": 0.13, "mean_tensile_stress_in_plane_GPa": -0.7, "mean_bond_lengths_A": {"Al–N": 1.887, "Ga–N": 1.938}, "band_gap_eV": {"HSE06": 5.474, "HSE06 with spin–orbit coupling": 5.474}, "HSE06_valleys_above_conduction_edge_eV": {"Γ": [0.0], "U": [0.77, 0.77, 0.77], "K": [0.87], "M": [1.62, 1.62, 1.62]}, "r2SCAN_splitting_of_top_two_valence_bands_by_strain_and_the_cells_low_symmetry_eV": 0.139, "structure_before_relaxing": {"cell_A": [[6.204, 0.0, 0.0], [-3.102, 5.373, 0.0], [0.0, 0.0, 9.976]], "symbols": ["Al", "N", "Al", "N", "Al", "N", "Al", "N", "Al", "N", "Al", "N", "Al", "N", "Al", "N", "Al", "N", "Al", "N", "Al", "N", "Al", "N", "Al", "N", "Al", "N", "Al", "N", "Ga", "N"], "positions_A": [[-0.0, 1.791, 1.247], [-0.0, 1.791, 3.117], [1.551, 0.895, 3.741], [1.551, 0.895, 0.623], [-0.0, 1.791, 6.235], [-0.0, 1.791, 8.105], [1.551, 0.895, 8.729], [1.551, 0.895, 5.611], [-1.551, 4.477, 1.247], [-1.551, 4.477, 3.117], [-0.0, 3.582, 3.741], [-0.0, 3.582, 0.623], [-1.551, 4.477, 6.235], [-1.551, 4.477, 8.105], [-0.0, 3.582, 8.729], [-0.0, 3.582, 5.611], [3.102, 1.791, 1.247], [3.102, 1.791, 3.117], [4.653, 0.895, 3.741], [4.653, 0.895, 0.623], [3.102, 1.791, 6.235], [3.102, 1.791, 8.105], [4.653, 0.895, 8.729], [4.653, 0.895, 5.611], [1.551, 4.477, 1.247], [1.551, 4.477, 3.117], [3.102, 3.582, 3.741], [3.102, 3.582, 0.623], [1.551, 4.477, 6.235], [1.551, 4.477, 8.105], [3.102, 3.582, 8.729], [3.102, 3.582, 5.611]]}, "structure_after_relaxing": {"cell_A": [[6.204, 0.0, 0.0], [-3.102, 5.373, 0.0], [0.0, 0.0, 9.979]], "symbols": ["Al", "N", "Al", "N", "Al", "N", "Al", "N", "Al", "N", "Al", "N", "Al", "N", "Al", "N", "Al", "N", "Al", "N", "Al", "N", "Al", "N", "Al", "N", "Al", "N", "Al", "N", "Ga", "N"], "positions_A": [[0.0, 1.791, 1.232], [0.0, 1.791, 3.129], [1.549, 0.896, 3.728], [1.552, 0.895, 0.638], [0.0, 1.791, 6.221], [0.0, 1.791, 8.125], [1.551, 0.896, 8.717], [1.548, 0.897, 5.622], [-1.545, 4.481, 1.244], [-1.548, 4.479, 3.139], [0.0, 3.58, 3.728], [-0.0, 3.583, 0.638], [-1.549, 4.479, 6.21], [-1.517, 4.497, 8.103], [-0.0, 3.581, 8.717], [0.0, 3.578, 5.622], [3.102, 1.784, 1.244], [3.102, 1.788, 3.139], [4.655, 0.896, 3.728], [4.652, 0.895, 0.638], [3.102, 1.788, 6.21], [3.102, 1.751, 8.103], [4.653, 0.896, 8.717], [4.656, 0.897, 5.622], [1.545, 4.481, 1.244], [1.548, 4.479, 3.139], [3.102, 3.582, 3.724], [3.102, 3.582, 0.699], [1.549, 4.479, 6.21], [1.517, 4.497, 8.103], [3.102, 3.582, 8.725], [3.102, 3.582, 5.625]]}}, "superlattice_before_relaxing": {"cell_A": [[6.204, 0.0, 0.0], [-3.102, 5.373, 0.0], [0.0, 0.0, 30.109]], "symbols": ["Al", "N", "Al", "N", "Al", "N", "Ga", "N", "Al", "N", "Ga", "N", "Al", "N", "Al", "N", "Al", "N", "Al", "N", "Al", "N", "Ga", "N", "Al", "N", "Al", "N", "Ga", "N", "Al", "N", "Al", "N", "Al", "N", "Al", "N", "Ga", "N", "Al", "N", "Al", "N", "Al", "N", "Al", "N", "Al", "N", "Al", "N", "Al", "N", "Al", "N", "Al", "N", "Al", "N", "Al", "N", "Al", "N", "Al", "N", "Al", "N", "Al", "N", "Al", "N", "Al", "N", "Al", "N", "Al", "N", "Ga", "N", "Al", "N", "Al", "N", "Al", "N", "Al", "N", "Al", "N", "Al", "N", "Al", "N", "Al", "N"], "positions_A": [[0.001, 1.794, 1.264], [0.003, 1.752, 3.15], [1.551, 0.893, 3.774], [1.554, 0.898, 0.689], [0.001, 1.785, 6.287], [-0.001, 1.828, 8.176], [1.553, 0.898, 8.829], [1.551, 0.891, 5.681], [-1.554, 4.474, 1.252], [-1.586, 4.497, 3.14], [-0.002, 3.583, 3.773], [-0.003, 3.579, 0.644], [-1.557, 4.478, 6.299], [-1.554, 4.439, 8.198], [-0.007, 3.58, 8.833], [-0.033, 3.565, 5.714], [3.1, 1.797, 1.276], [3.099, 1.792, 3.172], [4.653, 0.896, 3.762], [4.65, 0.9, 0.701], [3.102, 1.793, 6.272], [3.102, 1.832, 8.163], [4.65, 0.906, 8.843], [4.654, 0.93, 5.659], [1.553, 4.471, 1.249], [1.585, 4.493, 3.144], [3.104, 3.582, 3.765], [3.105, 3.576, 0.64], [1.559, 4.478, 6.307], [1.553, 4.441, 8.259], [3.108, 3.578, 8.835], [3.137, 3.566, 5.654], [0.001, 1.794, 11.358], [0.003, 1.752, 13.244], [1.551, 0.893, 13.867], [1.554, 0.898, 10.783], [-1.554, 4.474, 11.345], [-1.586, 4.497, 13.233], [-0.002, 3.583, 13.866], [-0.003, 3.579, 10.738], [3.1, 1.797, 11.369], [3.099, 1.792, 13.266], [4.653, 0.896, 13.856], [4.65, 0.9, 10.794], [1.553, 4.471, 11.342], [1.585, 4.493, 13.237], [3.104, 3.582, 13.859], [3.105, 3.576, 10.734], [0.0, 1.791, 16.372], [0.0, 1.791, 18.27], [1.549, 0.896, 18.869], [1.552, 0.895, 15.779], [0.0, 1.791, 21.362], [0.0, 1.791, 23.265], [1.551, 0.896, 23.857], [1.548, 0.897, 20.762], [-1.545, 4.481, 16.385], [-1.548, 4.479, 18.28], [0.0, 3.58, 18.869], [0.0, 3.583, 15.779], [-1.549, 4.479, 21.35], [-1.517, 4.497, 23.243], [0.0, 3.581, 23.857], [0.0, 3.578, 20.762], [3.102, 1.784, 16.385], [3.102, 1.788, 18.28], [4.655, 0.896, 18.869], [4.652, 0.895, 15.779], [3.102, 1.788, 21.35], [3.102, 1.751, 23.243], [4.653, 0.896, 23.857], [4.656, 0.897, 20.762], [1.545, 4.481, 16.385], [1.548, 4.479, 18.28], [3.102, 3.582, 18.865], [3.102, 3.582, 15.839], [1.549, 4.479, 21.35], [1.517, 4.497, 23.243], [3.102, 3.582, 23.865], [3.102, 3.582, 20.766], [0.0, 1.791, 26.351], [0.0, 1.791, 28.249], [1.549, 0.896, 28.848], [1.552, 0.895, 25.758], [-1.545, 4.481, 26.364], [-1.548, 4.479, 28.259], [0.0, 3.58, 28.848], [0.0, 3.583, 25.758], [3.102, 1.784, 26.364], [3.102, 1.788, 28.259], [4.655, 0.896, 28.848], [4.652, 0.895, 25.758], [1.545, 4.481, 26.364], [1.548, 4.479, 28.259], [3.102, 3.582, 28.844], [3.102, 3.582, 25.818]]}, "superlattice_after_relaxing": {"cell_A": [[6.204, 0.0, 0.0], [-3.102, 5.373, 0.0], [0.0, 0.0, 30.109]], "symbols": ["Al", "N", "Al", "N", "Al", "N", "Ga", "N", "Al", "N", "Ga", "N", "Al", "N", "Al", "N", "Al", "N", "Al", "N", "Al", "N", "Ga", "N", "Al", "N", "Al", "N", "Ga", "N", "Al", "N", "Al", "N", "Al", "N", "Al", "N", "Ga", "N", "Al", "N", "Al", "N", "Al", "N", "Al", "N", "Al", "N", "Al", "N", "Al", "N", "Al", "N", "Al", "N", "Al", "N", "Al", "N", "Al", "N", "Al", "N", "Al", "N", "Al", "N", "Al", "N", "Al", "N", "Al", "N", "Al", "N", "Ga", "N", "Al", "N", "Al", "N", "Al", "N", "Al", "N", "Al", "N", "Al", "N", "Al", "N", "Al", "N"], "positions_A": [[0.001, 1.786, 1.247], [0.002, 1.749, 3.139], [1.552, 0.894, 3.762], [1.552, 0.897, 0.648], [0.001, 1.786, 6.279], [-0.001, 1.829, 8.173], [1.553, 0.898, 8.826], [1.551, 0.893, 5.675], [-1.554, 4.48, 1.242], [-1.586, 4.5, 3.133], [-0.003, 3.582, 3.759], [0.001, 3.581, 0.66], [-1.557, 4.479, 6.289], [-1.554, 4.44, 8.195], [-0.007, 3.581, 8.829], [-0.033, 3.565, 5.707], [3.101, 1.79, 1.252], [3.1, 1.79, 3.157], [4.652, 0.898, 3.754], [4.652, 0.897, 0.652], [3.102, 1.794, 6.265], [3.101, 1.833, 8.161], [4.65, 0.907, 8.838], [4.654, 0.932, 5.654], [1.555, 4.479, 1.246], [1.586, 4.497, 3.141], [3.105, 3.581, 3.751], [3.102, 3.579, 0.648], [1.558, 4.478, 6.298], [1.552, 4.442, 8.257], [3.108, 3.579, 8.83], [3.137, 3.566, 5.647], [0.0, 1.795, 11.359], [0.001, 1.755, 13.25], [1.551, 0.895, 13.864], [1.553, 0.898, 10.788], [-1.554, 4.473, 11.347], [-1.586, 4.494, 13.242], [0.0, 3.584, 13.877], [-0.004, 3.58, 10.739], [3.101, 1.798, 11.37], [3.101, 1.794, 13.272], [4.653, 0.894, 13.861], [4.65, 0.901, 10.796], [1.553, 4.472, 11.34], [1.586, 4.493, 13.239], [3.101, 3.582, 13.867], [3.105, 3.576, 10.734], [-0.0, 1.782, 16.375], [-0.0, 1.787, 18.269], [1.551, 0.896, 18.867], [1.55, 0.893, 15.765], [0.0, 1.791, 21.364], [0.0, 1.791, 23.27], [1.55, 0.895, 23.868], [1.55, 0.897, 20.762], [-1.558, 4.481, 16.38], [-1.554, 4.478, 18.275], [0.0, 3.58, 18.861], [0.0, 3.582, 15.829], [-1.548, 4.478, 21.355], [-1.516, 4.497, 23.249], [0.0, 3.581, 23.869], [0.0, 3.579, 20.759], [3.102, 1.79, 16.364], [3.102, 1.791, 18.266], [4.653, 0.896, 18.868], [4.653, 0.893, 15.764], [3.102, 1.787, 21.358], [3.102, 1.751, 23.251], [4.654, 0.895, 23.868], [4.654, 0.897, 20.762], [1.558, 4.481, 16.38], [1.554, 4.478, 18.275], [3.102, 3.58, 18.871], [3.102, 3.583, 15.768], [1.548, 4.478, 21.355], [1.516, 4.497, 23.249], [3.102, 3.582, 23.874], [3.102, 3.58, 20.77], [-0.0, 1.791, 26.369], [-0.0, 1.791, 28.268], [1.552, 0.896, 28.866], [1.551, 0.895, 25.769], [-1.544, 4.48, 26.38], [-1.547, 4.478, 28.275], [0.0, 3.581, 28.873], [0.0, 3.582, 25.77], [3.102, 1.783, 26.378], [3.103, 1.787, 28.271], [4.653, 0.896, 28.868], [4.653, 0.894, 25.769], [1.545, 4.48, 26.38], [1.548, 4.479, 28.275], [3.102, 3.58, 28.861], [3.102, 3.582, 25.83]]}, "run_times": ["r²SCAN+rVV10 relaxation of a strained layer in VASP, 2 runs (32 atoms): 509 to 926 s each on 16 vCPUs (AMD EPYC).", "r²SCAN and HSE06 levels of a strained layer in VASP, 2 runs (32 atoms): 854 to 957 s each on 16 vCPUs (AMD EPYC, Intel Xeon).", "r²SCAN levels of a strained layer, without and with spin–orbit coupling, in VASP, 2 runs (32 atoms): 320 to 460 s each on 16 vCPUs (AMD EPYC, Intel Xeon).", "r²SCAN relaxation of the superlattice in VASP, 2 runs (96 atoms): 597 to 868 s each on 60 vCPUs (Intel Xeon)."]}